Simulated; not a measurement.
{"formula": "Rb2InNpBr6", "space_group": "P2_1/c", "property": "relaxed structure and formation energy", "method": {"name": "r²SCAN+U (U = 1 eV on Np)", "program": "dft", "known_error": "On 18 oxides and halides of Np and Pu in our tests, each left out of the fit of its elements' energies, it missed measured formation enthalpies by 0.04 eV per atom on average, but, partly against estimated enthalpies, it put some halides 0.05 to 0.27 too low."}, "notes": ["A learned potential took the relaxation's first steps, and DFT finished it. No distortion of lower symmetry was looked for, except any that an order of spins or orbitals brings, so the crystal may be unstable against one.", "The values with spin–orbit coupling rest on a further run, with no atom moved and the spins started along c. All the others leave it out.", "The hull is built from a list of measured and predicted phases of these elements, in the same method. Most of those were relaxed by a learned potential and then loosely by DFT, which in a few left the potential's cell as it was.", "The energies of the metals with a U, and of O₂, F₂ and Cl₂, each have a shift that is fitted to measured formation enthalpies.", "In our tests on halides, partly against estimated enthalpies, the method favoured trivalent Np too much, by up to 0.25 eV per atom, which bears on the energy above the hull.", "A label such as Br1 counts that element's sites, in the structure's order.", "The formation energy is relative to bcc Rb, tetragonal In, Np's fitted energy and solid Br₂.", "Our list of phases has no other structure of this formula, so none was compared.", "The moments on neptunium are the spins alone, without the orbital moment, which opposes the spin and is usually as large or larger. The real moments on neptunium, and their order, may be quite different, or they may vanish.", "Neptunium has no stable isotope, so this crystal is radioactive.", "The formation energy isn't corrected for spin–orbit coupling.", "In our tests on NpO₂ and PuO₂, the gap in r²SCAN+U was 0.9 to 1.4 eV too narrow (against the measured gaps in McCleskey et al., J. Appl. Phys. 113, 013515, 2013).", "r²SCAN+U can choose the wrong magnetic order, or give one to a crystal that really has none."], "caution": "Some of these results are doubtful; see the notes after them.", "structure": {"cell": {"a": 7.896, "b": 8.692, "c": 13.7, "beta": 123.04}, "sites": [["Rb", "4e", 0.2119, 0.0861, 0.7482], ["In", "2a", 0, 0, 0], ["Np", "2d", 0.5, 0, 0.5], ["Br", "4e", 0.1449, 0.1765, 0.4448], ["Br", "4e", 0.271, 0.7134, 0.4367], ["Br", "4e", 0.3877, 0.0473, 0.2622]], "relaxed_in": "r²SCAN+U (U = 1 eV on Np)", "before_relaxation": {"source": "a calculated one from the Alexandria database", "space_group": "P2_1/c", "cell": {"a": 8.068, "b": 8.656, "c": 14.071, "beta": 124.17}, "sites": [["Rb", "4e", 0.2197, 0.0776, 0.7491], ["In", "2a", 0, 0, 0], ["Np", "2d", 0.5, 0, 0.5], ["Br", "4e", 0.1542, 0.1822, 0.4434], ["Br", "4e", 0.2668, 0.7172, 0.4384], ["Br", "4e", 0.3843, 0.0442, 0.2661]]}}, "values": {"formation_energy_eV_per_atom": -1.752, "energy_above_hull_meV_per_atom": 32, "band_gap_eV": 2.6, "gap_is_direct": false, "least_direct_gap_eV": 2.62, "density_g_per_cm3": 4.22, "volume_Å3_per_atom": 39.41, "magnetic_order": "ferromagnetic", "kind_of_order_is_decided_in_this_method": false, "net_moment_μB_per_formula_unit": 4.0, "band_gap_with_spin_orbit_eV": 2.55, "dimensions_of_bonding": 3, "is_polar": false, "nearest_neighbours_Å": {"Np–Br": 2.9, "In–Br": 3.23, "Rb–Br": 3.44}, "neighbours": {"Rb": "8 Br at 3.44 to 4.16 Å [1 more Br at 4.80 Å]", "In": "6 Br (2 at 3.23, 2 at 3.28 and 2 at 3.29 Å) [InBr₆ octahedron, angles 85 to 95°]", "Np": "6 Br (2 at 2.90, 2 at 2.91 and 2 at 2.92 Å) [NpBr₆ octahedron]", "Br1": "1 Np at 2.91 Å, 1 In at 3.28 Å and 3 Rb (1 at 3.47, 1 at 3.65 and 1 at 3.97 Å)", "Br2": "1 Np at 2.92 Å, 1 In at 3.29 Å and 3 Rb (1 at 3.52, 1 at 3.67 and 1 at 4.16 Å)", "Br3": "1 Np at 2.90 Å, 1 In at 3.23 Å and 2 Rb at 3.44 Å"}, "lowest_mixture_of_other_formulas": [{"formula": "Rb2NpBr5", "space_group": "Pnma", "share_of_atoms": 0.8, "formation_energy_eV_per_atom": -2.038, "structure_is_by_analogy": true}, {"formula": "InBr", "space_group": "Cmcm", "share_of_atoms": 0.2, "formation_energy_eV_per_atom": -0.765, "structure_is_from": "the Materials Project"}], "energy_above_that_mixture_meV_per_atom": 32}, "notes_on_the_results": {"notes": ["Through its 6 Br, In shares corners with 6 Np. Through its 6 Br, Np shares corners with 6 In. That count leaves out Rb.", "The magnetic order is undecided, since the lowest states are too close to rank with confidence. The spins lie 7.9 Å or more apart and hardly couple, so they would be paramagnetic at all but the lowest temperatures.", "Occupations of the f shells' natural orbitals, out of 1 for each spin, with U = 1 eV on Np: Np, majority 1.00 × 4, 0.04 × 2, 0.01 and minority 0.04, 0.03 × 2, 0.01 × 3, 0.00. These 5f orbitals are found without spin–orbit coupling, which would mix them, so the real states are combinations of them.", "The electrons with a U may settle in several states, and this is the lowest that a search found in this cell.", "The band gap is indirect, from the zone-boundary point k = (0, 0.5, 0.5) to the zone-boundary point k = (0.5, 0.5, −0.5). Both edges of the gap belong to the majority spin. The least direct gap within one spin lies at the zone-boundary point k = (0, 0.5, 0.5). Here k is in the reciprocal axes of the conventional cell."]}, "run_times": {"relaxation_and_ground_state": ["The learned potential PET-OMat, first guess at the structure, which DFT may not use (20 atoms): 7 s on 4 vCPUs (Intel Xeon).", "r²SCAN+U single point, 5 runs (20 atoms, spin-polarised): from 21 s (8 k-points, light settings) to 3.5 min (12 k-points) on 4 vCPUs, summing to 7.5 min.", "r²SCAN+U single point, 8 runs (spin-polarised, light settings): from 9 s (20 atoms, 12 k-points) to 51 s (40 atoms, 9 k-points) on 16 vCPUs, summing to 3.4 min.", "r²SCAN+U search for the lowest filling of the orbitals, 2 runs (20 atoms, 4 k-points, spin-polarised, light settings): 95 s to 1.7 min each on 4 vCPUs (Intel Xeon).", "r²SCAN+U relaxation, 3 runs (20 atoms, spin-polarised): from 1.8 min (60 k-points, 2 steps) to 8.7 min (12 k-points, 10 steps) on 16 vCPUs, summing to 17 min.", "r²SCAN+U single point with band energies, 3 runs (20 atoms, spin-polarised): from 30 s (8 k-points, bands at 11 k-points) to 1.8 min (60 k-points, bands at 43 k-points) on 16 vCPUs, summing to 3.1 min.", "r²SCAN+U+SOC single point with band energies (20 atoms, 8 k-points, bands at 11 k-points): 5.9 min on 16 vCPUs (Intel Xeon).", "Together these used 8.7 vCPU-hours."]}}